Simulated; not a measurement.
{"formula": "Tl2MnFeCl6", "space_group": "C2/m", "property": "effective masses", "method": {"name": "r²SCAN+U+rVV10 without spin–orbit coupling or phonons, as the bare bands' conductivity masses, averaged over each edge's carriers at 300 K", "program": "The DFT code and BoltzTraP2 26.3.1"}, "notes": ["A carrier's mass is the harmonic mean over directions.", "The distance to the next band is the least at one k-point, among the states within 0.1 eV of the edge.", "A density-of-states mass is that of one band with both spins which would hold as many carriers.", "The moments are held in their order, which a real crystal may have lost at 300 K. Another order, even of nearly the same energy, can halve or double a heavy mass.", "These masses can depend strongly on the U, and with the same U two codes differed by a quarter in one of our tests. Real carriers in such a crystal may hop as small polarons, which are left out.", "Coordinates of k are in the reciprocal axes of the conventional cell.", "The remaining notes are on the crystal's structure and ground state.", "In our tests on five chlorides and bromides, the gap in r²SCAN with a U was up to 1.5 eV too narrow.", "r²SCAN+U+rVV10 can choose the wrong magnetic order, or give one to a crystal that really has none.", "With a U, an order of the d orbitals can distort a crystal far more than it really does."], "caution": "Some of these results are doubtful; see the notes after them.", "values": {"electron_mass_mₑ": 1.0, "electron_masses_by_direction_mₑ": {"at 14° from the normal to the ab plane": 0.98, "along b": 1.0, "at 14° from a": 1.1}, "electron_density_of_states_mass_mₑ": 0.63, "effective_density_of_conduction_states_at_300_K_per_cm3": 1.2e+19, "conduction_bottom_at": "zone-boundary point k = (1, 0, −0.5)", "distance_to_the_next_conduction_band_of_its_spin_eV": 0.57, "distance_to_the_conduction_bottom_of_the_other_spin_eV": 0.95, "hole_mass_mₑ": 5.5, "hole_masses_by_direction_mₑ": {"at 16° from the normal to the bc plane": 2.9, "along b": 7.8, "at 16° from c": 14}, "hole_density_of_states_mass_mₑ": 6.2, "effective_density_of_valence_states_at_300_K_per_cm3": 3.8e+20, "valence_top_at": "zone-boundary point k = (0, 0, 0.5)", "distance_to_the_next_valence_band_of_its_spin_eV": 0.49, "distance_to_the_valence_top_of_the_other_spin_eV": 0.81}, "structure": {"cell": {"a": 9.741, "b": 10.1, "c": 6.909, "beta": 134.64}, "sites": [["Tl", "4g", 0, 0.2482, 0], ["Mn", "2c", 0, 0, 0.5], ["Fe", "2d", 0, 0.5, 0.5], ["Cl", "4h", 0, 0.2502, 0.5], ["Cl", "4i", 0.2111, 0, 0.0009], ["Cl", "4i", 0.2945, 0, 0.5789]], "relaxed_in": "r²SCAN+U+rVV10 (U = 1.7 eV on Mn and 2.5 eV on Fe)", "starting_structure": "a calculated one from the Alexandria database"}, "ground_state": {"method": "r²SCAN+U+rVV10", "program": "dft", "energy_above_hull_meV_per_atom": 16, "magnetic_order": "ferrimagnetic"}, "notes_on_the_results": {"notes": ["The remaining notes are on the crystal's structure and ground state.", "The crystal's relaxation began in space group R-3 with 10 atoms in the primitive cell, and didn't keep that symmetry."], "on_the_method": {"known_error": "We have no test on magnets or on bands as narrow as its holes', whose masses depend strongly on the functional and the U, and whose real carriers often hop as small polarons."}}, "run_times": {"this_property": ["r²SCAN+U+rVV10 single point with band energies, 5 runs (10 atoms, 210 k-points, spin-polarised): from 15 s (bands at 112 k-points) to 28 s (bands at 320 k-points) on 16 vCPUs (AMD EPYC), summing to 1.7 min.", "BoltzTraP2, band interpolation and Boltzmann transport (10 atoms, 2 bands, 642 irreducible k-points): 9 s on 4 vCPUs (AMD EPYC).", "Together these used 28 vCPU-minutes."]}}